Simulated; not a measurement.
{"formula": "PdSi64", "space_group": "R-3m", "property": "refractive index and optical absorption", "method": {"name": "r²SCAN by independent particles, moved to HSE06's gap, without excitons, local fields, phonons or spin–orbit coupling", "program": "dft", "known_error": "In our tests on 54 crystals with direct gaps over 1.2 eV, it missed the refractive index measured below the gap by 3% on average, while Abbe numbers were about a quarter too high, and absorption near the edge was often only half the measured."}, "notes": ["The onsets share the error of HSE06's gap. In our tests on nine compounds of Pd, Pt or Ir without moments, none an oxide, fluoride or chloride, HSE06 missed the measured gap by 0.3 eV on average, either way.", "The remaining notes are on the crystal's structure and ground state.", "In an intermetallic compound, boride, carbide or silicide of a transition metal, the gap in r²SCAN can be too wide as well as too narrow."], "caution": "Some of these results are doubtful; see the notes after them.", "values": {"refractive_index_at_long_wavelengths": 3.42, "electronic_permittivity": 11.7, "refractive_index_at_589_nm": 3.91, "refractive_index_at_589_nm_by_polarisation": {"across c": 3.94, "along c": 3.86}, "birefringence_at_long_wavelengths": 0.054, "birefringence_at_589_nm": 0.084, "abbe_number": null, "onset_of_direct_absorption_at_1_per_μm_eV": 1.91, "onset_above_band_gap_eV": 0.99, "onset_of_direct_absorption_at_10_per_μm_eV": 2.85, "direct_absorption_at_589_nm_per_μm": 1.4, "efficiency_of_an_ideal_solar_cell_0.5_μm_thick_by_direct_absorption_percent": 13.8}, "structure": {"cell": {"a": 15.459, "c": 18.898}, "sites": [["Pd", "3a", 0, 0, 0], ["Si", "6c", 0, 0, 0.1846], ["Si", "6c", 0, 0, 0.3102], ["Si", "18h", 0.0829, 0.9171, 0.3534], ["Si", "18h", 0.0829, 0.9171, 0.4784], ["Si", "18h", 0.0845, 0.9155, 0.8539], ["Si", "18h", 0.0882, 0.9118, 0.9784], ["Si", "18h", 0.1646, 0.8354, 0.6431], ["Si", "18h", 0.1665, 0.8335, 0.5186], ["Si", "36i", 0.0004, 0.25, 0.3131], ["Si", "36i", 0.0003, 0.2505, 0.8117]], "relaxed_in": "r²SCAN", "starting_structure": "a calculated one from the Open Quantum Materials Database"}, "ground_state": {"method": "r²SCAN", "program": "dft", "energy_above_hull_meV_per_atom": 29, "magnetic_order": "none"}, "notes_on_the_results": {"notes": ["Every transition is moved up by 0.33 eV, which makes the least direct gap 0.96 eV, as in HSE06. The band gap in HSE06 is 0.92 eV, and without phonons nothing is absorbed between the two. The calculated cell is nearly 32 copies of a smaller one, whose bands it folds together, so the least direct gap here may be an indirect gap of that smaller cell.", "The transition across r²SCAN's least direct gap, at Γ in this cell's folded zone, is forbidden or nearly so: its Kane energy 2|p|²/m is under 0.01 eV. The first transition at that point whose mean Kane energy is 1 eV or more lies 1.49 eV higher.", "Direct absorption that is under 1 per μm, but can still matter in a thick piece, begins at the least direct gap of 0.96 eV.", "Some polarisation reaches 1 per μm at 1.77 eV, and at 2.25 eV all of them do, a spread of 0.48 eV. By axis, it is first reached at 1.77 eV across c and 2.25 eV along c.", "Up to 8 eV, the mean ε₂, smoothed by 0.1 eV, has a peak of 41 at 4.4 eV.", "Light of 589 nm lies above the direct gap, so the index there is the real part of a complex one, which we haven't tested and which can change fast with the wavelength. The mean index rises by 0.4867 from 656 to 486 nm, for an Abbe number of 6.0, which doesn't count, since the crystal absorbs at or near those wavelengths.", "Sunlight (AM1.5G) offers 52.0 mA/cm² above the band gap of 0.92 eV, of which a film 500 nm thick on a mirror, with no reflection at its front, absorbs 24.3. With only the radiative loss of a perfect absorber with that gap, a film's efficiency would be 13.8%."]}, "run_times": {"this_property": ["HSE06 single point with band energies (65 atoms, 4 k-points, bands at 3 k-points): 38 s on 32 vCPUs (AMD EPYC).", "r²SCAN single point with independent-particle optics (65 atoms, 32 k-points, 391 bands, k·p interpolation between the k-points): 91 s on 16 vCPUs (AMD EPYC).", "r²SCAN single point with independent-particle optics (65 atoms, 32 k-points, 1 k-point for the optics, 94 empty bands): 35 s on 16 vCPUs (AMD EPYC).", "Together these used 54 vCPU-minutes."]}}